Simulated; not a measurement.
{"formula": "Ba4IrAg2", "space_group": "C2/m", "property": "plasma frequency and Fermi velocity", "method": {"name": "r²SCAN", "program": "The DFT code and BoltzTraP2 26.3.1", "known_error": "In our tests on 28 metals, its plasma frequencies missed the measured ones by 13% in the median and were mostly too high, most of all in the magnets Fe and FeSn, at 1.7 and 2.6 times the measured."}, "notes": ["BoltzTraP2 interpolated the bands from 614 irreducible k-points. The sums over the Fermi surface are at 300 K, without spin–orbit coupling. The plasma frequency is Drude's, unscreened. All electrons are taken to have one mean free path λ, which isn't calculated. Correlations that make electrons heavier are left out."], "values": {"plasma_frequency_eV": 2.31, "rms_fermi_velocity_1e5_m_per_s": 4.07, "resistivity_times_mean_free_path_1e-16_ohm_m2": 39.7, "lowest_plasma_frequency_eV": 1.79, "highest_plasma_frequency_eV": 2.65, "resistivity_times_mean_free_path_along_best_axis_1e-16_ohm_m2": 33.2, "resistivity_times_mean_free_path_along_worst_axis_1e-16_ohm_m2": 59.4}, "structure": {"cell": {"a": 16.833, "b": 4.708, "c": 7.007, "beta": 101.44}, "sites": [["Ba", "4i", 0.1466, 0, 0.8165], ["Ba", "4i", 0.4202, 0, 0.7436], ["Ir", "2a", 0, 0, 0], ["Ag", "4i", 0.2402, 0, 0.3803]], "relaxed_in": "r²SCAN", "starting_structure": "a calculated one from the Alexandria database"}, "ground_state": {"method": "r²SCAN", "program": "dft", "energy_above_hull_meV_per_atom": 43, "magnetic_order": "none"}, "notes_on_the_results": {"notes": ["The plasma frequency is 2.65 eV along b, 2.40 at 12° from c and 1.79 at 12° from the normal to the bc plane, with a root mean square of 2.31. On their own k-mesh, these sums have 0.48 states per eV and atom at the Fermi level.", "The resistivity times λ is 33.2 × 10⁻¹⁶ Ω m² along b, 35.1 at 9° from c and 59.4 at 9° from the normal to the bc plane, with a harmonic mean of 39.7."]}, "run_times": {"this_property": ["r²SCAN single point with band energies, 5 runs (7 atoms, 196 k-points): from 11 s (bands at 82 k-points) to 22 s (bands at 614 k-points) on 16 vCPUs (AMD EPYC), summing to 89 s.", "BoltzTraP2, band interpolation and Boltzmann transport, 3 runs (7 atoms, 4 bands): from 2 s (82 irreducible k-points) to 2 s (614 irreducible k-points) on 4 vCPUs (AMD EPYC), summing to 6 s.", "Together these used 24 vCPU-minutes."]}}